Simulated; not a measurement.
{"formula": "C20H8N2S4", "space_group": "P2_1/c", "property": "Bader charges", "method": {"name": "r²SCAN+rVV10, with Bader's analysis of the density", "program": "our DFT code", "known_error": "In our tests on over 100 crystals, our DFT code's and VASP's mean charges of an element differed by 0.01 e in the median, and by about 0.3 e at most, in perchlorates, where our DFT code's match a calculation with all the electrons."}, "notes": ["Sites are numbered by element in the order of the structure's list, and are given only where an element's atoms differ by 0.05 e or more.", "A Bader charge is not an oxidation state: in a salt it's usually smaller, and in an alloy it also counts how the atoms share the space.", "Our own script averages the atoms' charges, and gives any maximum of the density on a bond between two like atoms of a non-metal or metalloid to those atoms.", "The remaining notes are on the crystal's structure and ground state.", "In a crystal of molecules, the gap in r²SCAN+rVV10 was typically 35 to 45% narrower than by G₀W₀ in our tests."], "structure": {"cell": {"a": 11.116, "b": 4.994, "c": 17.524, "beta": 126.92}, "sites": [["C", "4e", 0.0472, 0.0476, 0.3789], ["C", "4e", 0.0708, 0.6769, 0.4813], ["C", "4e", 0.0909, 0.1554, 0.0774], ["C", "4e", 0.1132, 0.5267, 0.1792], ["C", "4e", 0.1341, 0.6286, 0.9556], ["C", "4e", 0.1372, 0.2734, 0.8697], ["C", "4e", 0.1771, 0.1705, 0.6572], ["C", "4e", 0.2238, 0.6785, 0.2607], ["C", "4e", 0.2875, 0.1827, 0.4372], ["C", "4e", 0.3662, 0.5934, 0.2986], ["H", "4e", 0.0929, 0.1185, 0.8161], ["H", "4e", 0.1995, 0.6564, 0.7896], ["H", "4e", 0.3796, 0.2892, 0.4459], ["H", "4e", 0.4716, 0.674, 0.3592], ["N", "4e", 0.1587, 0.5213, 0.5576], ["S", "4e", 0.3236, 0.5744, 0.0138], ["S", "4e", 0.3701, 0.169, 0.7369]], "relaxed_in": "r²SCAN+rVV10", "starting_structure": "a measured one from the Crystallography Open Database"}, "values": {"mean_charges_e": {"C": 0.03, "H": 0.1, "N": -1.27, "S": 0.3}, "charges_of_unlike_sites_e": {"C1": 0.01, "C2": 0.62, "C3": 0.61, "C4": 0.02, "C5": -0.22, "C6": 0.0, "C7": -0.22, "C8": 0.0, "C9": -0.27, "C10": -0.27, "S1": 0.28, "S2": 0.33}, "mean_basin_volumes_Å3": {"C": 10.1, "H": 6.6, "N": 15.9, "S": 25.5}}, "ground_state": {"method": "r²SCAN+rVV10", "program": "our DFT code", "energy_above_hull_meV_per_atom": 227, "magnetic_order": "none"}, "run_times": {"this_property": ["Our DFT code, r²SCAN+rVV10 single point with Bader charges (68 atoms, 60 k-points): 59 s on 16 vCPUs (Intel Xeon)."]}}